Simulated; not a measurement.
{"title": "I• breaking the last Ge–Ge back bond of (*Ge)GeI₃, on Ge(100)-(2×1), with one H on each dimer atom (after 2 HI)", "sort": "a radical's attack on the last back bond", "process": "chemical etching, by neutral molecules or atoms in a vacuum, with no ions, light or solvent", "equation": "(*Ge)GeI₃ + I(g) → *Ge• + GeI₄(g)", "notation": "A star marks an atom that is bound to the rest of the solid, a dot a dangling bond, and (g) one molecule or atom in the gas.", "surface": "Ge(100)-(2×1), with one H on each dimer atom. On the reacting Ge atom, I took the place of H. The surface had already been through (*Ge)₂(*GeH)GeI + HI(g) → (*Ge)₂GeI₂ + *GeH₂. Then came (*Ge)₂GeI₂ + HI(g) → (*Ge)GeI₃ + *GeH. Each earlier step gave the lowest such product that a search found, whatever its barrier.", "molecules": ["I, iodine atom"], "series": [{"series": "A radical breaks one of a surface atom's bonds (the etchant: I; the atom's end groups: I₃; the atom's bonds to the solid: 1; the atom that the radical attacks: the reacting one; the earlier steps: 2 × HI; the kind of bond: one to the solid)", "what_changes": "the surface and its site", "here": "Ge(100)-(2×1), with one H on each dimer atom; site 1; (*Ge)GeI₃; bond to *Ge (a back bond)"}, {"series": "A radical breaks one of a surface atom's bonds (the etchant: I; the surface: Ge(100)-(2×1), with one H on each dimer atom; the site: 1; the atom's end groups at first: I; the atom that the radical attacks: the reacting one; the kind of bond: one to the solid; the earlier steps' gas: HI)", "what_changes": "the number of earlier steps on that atom, and where an atom has unlike bonds the one that breaks", "here": "2, (*Ge)GeI₃, bond to *Ge (a back bond)"}, {"series": "A radical breaks one of a surface atom's bonds (the etchant: X; the surface: Ge(100)-(2×1), with one H on each dimer atom; the site: 1; the bond: to *Ge (a back bond); the atom's end groups: X₃; the atom's bonds to the solid: 1; the atom that the radical attacks: the reacting one; the earlier steps: 2 × HX)", "what_changes": "the halogen X", "here": "I"}], "method": {"slab": "The slab was cut from the bulk crystal, with 7 atomic layers and an H-capped back. The lowest 2 layers and their H are held. For this record DFT relaxed all but the 32 held atoms of the slab's 84 (Ge₅₆H₂₅I₃), in a periodic cell of 11.31 by 11.31 Å at 90° (1.28 nm²) that is 25 Å high.", "dft": "Plane-wave PAW DFT, with a cutoff of 510 eV (around which the plane waves fade out), a 2×2 mesh of k-points shifted from Γ by 0.5 and 0.5 of a step, Gaussian smearing of 0.01 eV and a dipole correction. Each gas is one molecule in a box, at the same cutoff. Structures were converged on r²SCAN+rVV10's own forces, to 0.03 eV/Å unless a doubt says otherwise, by our optimiser, in which a learned potential only chooses the next point. Each energy is then a single point with a search for lower electronic states, magnetic ones included. The values in HSE06-D3(BJ), rev-vdW-DF2 and RPBE are such single points on r²SCAN+rVV10's structures, and not those methods' own minima or saddles. RPBE has no dispersion term, so can put a state that dispersion binds, as it does a large adsorbed molecule, far too high.", "search": "Paths were searched with the potential PET-MAD (PET-MAD-S 1.6, learned from r²SCAN without spin), with D3(BJ) added. From 1 choice of reacting atoms it relaxed 80 poses with the bonds half made, tried to climb from 1 of them to saddles, and drove the bonds from 26 other starts, and found 0 paths. A path, or another reaction altogether, may exist. Beside those counts, a second search from 20 new starts, with another learned potential, offered DFT no further path. Paths that begin after some other reaction were refused. That was so for 1 of the first search's tries, so another reaction may come first. The lowest product was also sought by a second search, from new starts. In a further try DFT led the etchant to the bond along 5 open lines, which PET-MAD had helped to choose. On a line, one of the etchant's atoms was held near points 0.2 Å apart while the rest relaxed roughly, and was then let go. Saddles were sought freely from the humps of any line that ended as asked. Of 5 starts, 1 gave the step's new bonds with no other change, and 4 took the etchant to another atom or bond. That gave no whole path that could be used.", "zero_point_terms": "They are harmonic, from the vibrations of 10 atoms at and around the reacting bonds, with all the others held.", "warnings": "The optimiser's points go through the program's interface for dynamics, which can warn of a trajectory's energy whenever the search jumps to an unrelated structure. A real change of electronic state at a given structure shows against its single point, and is then listed as a doubt."}, "known_errors": ["For five abstractions of H from silanes and germane by H or Br atoms in the gas, whose measured activation energies are 0.03 to 0.22 eV, r²SCAN+rVV10 and HSE06-D3(BJ) gave no barrier, and CCSD(T) on r²SCAN+rVV10's paths was 67% too low, so all missed our mark. The highest step of one atom's removal didn't predict the measured activation energies of eight whole etches of Si and SiO₂, and missed our mark. Three of those, all by halogens or their atoms, had a stage for which no path to a stable product was found, and the other five were off by 0.8 eV on average (about 80%).", "In a random 44 steps with a whole barrier, a harder search from another seed moved that by a mean 0.04 eV (3%), and lowered no highest saddle by over 0.05 eV, but in two it found only a barrier 0.3 or 0.5 eV (5 or 48%) higher. Of eight with a partial or stray path, it lowered one by 1.05 eV (75% of those barriers' mean). Of 11 with no barrier, it gave a saddle in one. ", "Energies are electronic ones, extrapolated to no smearing, with no zero-point, thermal or entropy terms and no spin–orbit coupling. They hold for this slab and coverage, and the slab's size wasn't varied for this case.", "A surface that earlier steps prepared may not be in its lowest form. ", "So the lack of a path doesn't show that this step is hard.", "The earlier steps leave the group in a pit, where its neighbours' new atoms can press on it, and its leaving relieves that strain. "], "doubts": ["Semilocal DFT spreads an unpaired electron too widely, which usually lowers a radical's barriers, and can remove them.", "Spin–orbit coupling is left out. It lowers a free halogen atom more than a bound one, so energies from the gas are too low, slightly for Cl and most for I.", "Some of these results are doubtful; see the notes after them."], "reacting_bonds": {"mechanism_searched": "The radical binds to the reacting Ge atom, and the bond parts. An attack on the bond's other atom is another step.", "where_the_product's_search_began": "directly", "bonds_to_form": ["Ge49–I85"], "bonds_to_break": ["Ge49–Ge41"]}, "outcome": "No path for this step was found, so the barrier is unknown. The search ended thus: “The search with the potential found no path.” The product is the lowest that a separate search with the potential found, relaxed by DFT.", "values": [{"quantity": "barrier", "definition": "No path was found.", "eV": null}, {"quantity": "reaction energy", "definition": "The energy of the products apart less that of the reactants apart. It's negative where the step releases energy.", "eV": {"r²SCAN+rVV10": -0.5, "HSE06-D3(BJ)": -0.05, "rev-vdW-DF2": -0.73, "RPBE": -1.86}, "agreement": "The slab's 3 methods with dispersion agree on the sign, and span 0.68 eV, or 136% of r²SCAN+rVV10's value. RPBE, without dispersion, has the same sign as r²SCAN+rVV10.", "zero_point_term_to_add_eV": {"r²SCAN+rVV10": 0.0}}], "states": {"about": "All of these are r²SCAN+rVV10's, unless a key names another method. An atom's number is its place in the cell, and a bonded neighbour is any atom within about 1.3 times the sum of the covalent radii, which at a saddle can be a mere contact. Stiff vibrations are the harmonic ones above 1300 cm⁻¹, of the atoms around the reacting bonds alone. Bader's charges are left out where their basins were doubtful, and on a slab with covalent bonds between like atoms, where their signs can mislead. Löwdin's are on another scale, and are too positive by the electrons that their orbitals miss, as their mean shows. Atoms' moments are Hirshfeld's. A slab's gap and edges are those of the whole thin slab at its k-points, surface states and underside included, so they aren't the material's own. Those points omit Γ, so they can overstate even the slab's gap, and serve only to compare states. Where a molecule has no bound empty level, its LUMO is a state of its box. The dipole is the whole cell's, and is positive where its positive end is on top.", "in_order": [{"state": "the surface before the step", "is": "a minimum", "lengths_Å": {"Ge49–Ge41": 2.59}, "stiff_vibrations_per_cm": [2105], "bonded_neighbours_Å": {"Ge41": "Ge56 2.46, Ge36 2.50, Ge33 2.51, Ge49 2.59", "Ge49": "I80 2.56, I83 2.58, I81 2.58, Ge41 2.59"}, "loewdin_charges_e": {"Ge41": 0.04, "Ge49": 0.26, "mean of all atoms": 0.03}, "gap_eV": {"r²SCAN+rVV10": 1.14, "HSE06-D3(BJ)": 1.53}, "band_edges_from_the_vacuum_eV": {"r²SCAN+rVV10": {"highest_filled": -5.44, "lowest_empty": -4.31}, "HSE06-D3(BJ)": {"highest_filled": -5.63, "lowest_empty": -4.1}}, "dipole_e_Å": -0.36}, {"state": "the arriving gas", "is": "an atom of I", "bonded_neighbours_Å": {"I85": "none"}, "loewdin_charges_e": {"I85": 0.01, "mean of all atoms": 0.01}, "moments_muB": {"molecule": 1.0, "I85": 1.0}}, {"state": "the surface after the step", "is": "a minimum", "stiff_vibrations_per_cm": [2050], "bonded_neighbours_Å": {"Ge41": "Ge36 2.45, Ge56 2.47, Ge33 2.48"}, "loewdin_charges_e": {"Ge41": 0.01, "mean of all atoms": 0.03}, "moments_muB": {"cell": 1.0, "Ge41": 0.43}, "gap_eV": {"r²SCAN+rVV10": 0.33, "HSE06-D3(BJ)": 0.64}, "band_edges_from_the_vacuum_eV": {"r²SCAN+rVV10": {"highest_filled": -4.73, "lowest_empty": -4.41}, "HSE06-D3(BJ)": {"highest_filled": -4.89, "lowest_empty": -4.25}}, "dipole_e_Å": -0.03}, {"state": "the leaving gas", "is": "a molecule of GeI₄", "lengths_Å": {"Ge49–I85": 2.51}, "bonded_neighbours_Å": {"Ge49": "I80 2.51, I85 2.51, I81 2.51, I83 2.51", "I85": "Ge49 2.51"}, "loewdin_charges_e": {"Ge49": 0.4, "I85": -0.04, "mean of all atoms": 0.05}, "homo_lumo_gap_eV": {"r²SCAN+rVV10": 2.75, "HSE06-D3(BJ)": 3.45}}]}, "structures": {"about": "Positions in Å of the reacting groups and the atoms that hold them, with the vacuum along +z. The minima and saddles are r²SCAN+rVV10's. The slab is periodic in its plane, so two bonded atoms may be printed a cell apart.", "the surface before the step": "Ge33 2.79 5.67 12.78; Ge36 5.71 2.91 12.61; Ge41 4.17 4.10 14.18; Ge49 4.62 5.07 16.55; Ge56 3.28 2.09 15.29; I80 2.23 5.30 17.42; I81 5.62 3.35 18.19; I83 5.61 7.33 17.29", "the surface after the step": "Ge33 2.84 5.63 12.73; Ge36 5.66 2.90 12.54; Ge41 4.37 4.26 14.12; Ge56 3.39 2.31 15.27"}, "notes_on_the_results": {"doubts": ["The single point of the surface after the step has a force of 0.30 eV/Å, where the run that made its structure had 0.02."]}, "run_times": ["r²SCAN+rVV10 relaxation, with the learned potential PET-MAD choosing the steps, 16 runs (80 to 85 atoms): 44 to 1,600 s each on 16 vCPUs (AMD EPYC, Intel Xeon, Intel Xeon 6975P-C, Intel Xeon Platinum 8488C).", "r²SCAN+rVV10 single point, with a search for lower electronic states, 23 runs (80 to 85 atoms): 138 to 1,276 s each on 16 vCPUs (AMD EPYC, AMD EPYC 9755, Intel Xeon, Intel Xeon 6975P-C, Intel Xeon Platinum 8488C).", "search for the lowest product with the learned potential PET-MAD and D3(BJ), 3 runs (82 to 85 atoms): 74 to 183 s each on 16 vCPUs (AMD EPYC, Intel Xeon).", "r²SCAN+rVV10 relaxation of a molecule in the DFT code, with the learned potential PET-MAD choosing the steps, 5 runs (1 to 5 atoms): 13 to 57 s each on 8 vCPUs (AMD EPYC, AMD EPYC 9755, Intel Xeon).", "r²SCAN+rVV10 single point of a molecule in the DFT code, with a search for lower electronic states, 5 runs (1 to 5 atoms): 13 to 74 s each on 8 vCPUs (AMD EPYC, AMD EPYC 9755, Intel Xeon).", "relaxations with the learned potential PET-MAD and D3(BJ) (84 atoms): 181 s on 8 vCPUs (AMD EPYC).", "search for the step's paths with the learned potential PET-MAD and D3(BJ), 2 runs (85 atoms): 2,282 to 4,908 s each on 16 vCPUs (AMD EPYC).", "starts for a second search with the learned potential PET-MAD and D3(BJ), 2 runs (85 atoms): 143 to 279 s each on 8 vCPUs (AMD EPYC, Intel Xeon).", "searches for saddles and their ends with a learned potential, and not DFT, 2 runs (85 atoms): 16 to 103 s each on one shared H100.", "first guesses at the step's saddles with the learned potential PET-MAD and D3(BJ) (85 atoms): 221 s on 16 vCPUs (Intel Xeon).", "relaxations with a learned potential, and not DFT (80 atoms): 2 s on one shared H100.", "checks of the proposed structures with the learned potential PET-MAD and D3(BJ) (85 atoms): 30 s on 8 vCPUs (AMD EPYC).", "rev-vdW-DF2 single point of a molecule in the DFT code, with a search for lower electronic states, 2 runs (1 to 5 atoms): 21 to 57 s each on 8 vCPUs (AMD EPYC, AMD EPYC 9755).", "RPBE single point of a molecule in the DFT code, with a search for lower electronic states, 2 runs (1 to 5 atoms): 13 to 26 s each on 8 vCPUs (AMD EPYC, AMD EPYC 9755).", "HSE06-D3(BJ) single point of a molecule in the DFT code, with a search for lower electronic states, 2 runs (1 to 5 atoms): 38 to 60 s each on 8 vCPUs (AMD EPYC, AMD EPYC 9755).", "rev-vdW-DF2 single point, with a search for lower electronic states, 4 runs (80 to 85 atoms): 137 to 265 s each on 16 vCPUs (AMD EPYC 9755, Intel Xeon, Intel Xeon 6975P-C).", "RPBE single point, with a search for lower electronic states, 4 runs (80 to 85 atoms): 179 to 405 s each on 16 vCPUs (Intel Xeon, Intel Xeon 6975P-C, Intel Xeon Platinum 8124M).", "HSE06-D3(BJ) single point, with a search for lower electronic states, 4 runs (80 to 85 atoms): 30 to 35 s each on one H100.", "r²SCAN+rVV10 force constants by finite differences in the DFT code, 11 runs (80 to 85 atoms): 736 to 2,988 s each on 16 vCPUs (AMD EPYC 9755, Intel Xeon, Intel Xeon 6975P-C, Intel Xeon Platinum 8488C).", "r²SCAN+rVV10 force constants by finite differences in the DFT code, 2 runs (1 to 5 atoms): 93 to 137 s each on 8 vCPUs (AMD EPYC, AMD EPYC 9755).", "single points on a second search's paths with the learned potential PET-MAD and D3(BJ) (85 atoms): 40 s on 4 vCPUs (Intel Xeon).", "r²SCAN+rVV10 search for saddles and their ends in the DFT code, with the learned potential PET-MAD choosing the steps (85 atoms): 27,836 s on 16 vCPUs (AMD EPYC).", "rev-vdW-DF2 single points on 2 structures in the DFT code, with a search for lower electronic states (85 atoms): 589 s on 16 vCPUs (Intel Xeon Platinum 8488C).", "RPBE single points on 2 structures in the DFT code, with a search for lower electronic states (85 atoms): 515 s on 16 vCPUs (Intel Xeon 6975P-C).", "HSE06-D3(BJ) single points on 2 structures in the DFT code, with a search for lower electronic states (85 atoms): 65 s on one H100.", "search for open lines to the bond with the learned potential PET-MAD and D3(BJ) (85 atoms): 369 s on 16 vCPUs (AMD EPYC).", "r²SCAN+rVV10 search for a direct attack in the DFT code, with the learned potential PET-MAD choosing the steps, 5 runs (85 atoms): 3,262 to 7,221 s each on 16 vCPUs (AMD EPYC 9755, Intel Xeon 6975P-C, Intel Xeon Platinum 8488C).", "rev-vdW-DF2 single points on 4 structures in the DFT code, with a search for lower electronic states (85 atoms): 795 s on 16 vCPUs (Intel Xeon 6975P-C).", "RPBE single points on 4 structures in the DFT code, with a search for lower electronic states (85 atoms): 852 s on 16 vCPUs (Intel Xeon 6975P-C).", "HSE06-D3(BJ) single points on 4 structures in the DFT code, with a search for lower electronic states (85 atoms): 136 s on one H100."]}